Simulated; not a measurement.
{"formula": "ZnInCrSe4", "space_group": "Imma", "property": "relaxed structure and formation energy", "method": {"name": "r²SCAN", "program": "dft", "known_error": "On compounds other than oxides and halides in our tests, it missed measured formation enthalpies by 0.06 eV per atom and volumes by 1.6% on average. Its competing phases and elements may have used one too. Put on one zero, their energies agreed within 0.13 meV per atom in nine of ten, but about one magnetic run in fifty ended in another state."}, "notes": ["A learned potential took the relaxation's first steps, and DFT finished it. No distortion of lower symmetry was looked for, except any that an order of spins or orbitals brings, so the crystal may be unstable against one.", "The hull is built from a list of measured and predicted phases of these elements, in the same method. Most of those were relaxed by a learned potential and then loosely by DFT, which in a few left the potential's cell as it was.", "In our tests the cohesive energies of 22 transition metals missed by 0.4 eV per atom on average, and a compound carries its elements' errors in proportion.", "A label such as Se1 counts that element's sites, in the structure's order.", "Our list of phases has no other structure of this formula, so none was compared.", "Its gap is called direct or indirect in the zone of the magnetic cell, which is twice as large as the crystal's primitive cell and folds its bands.", "r²SCAN can choose the wrong magnetic order, or give one to a crystal that really has none."], "caution": "Some of these results are doubtful; see the notes after them.", "values": {"formation_energy_eV_per_atom": -0.77, "energy_above_hull_meV_per_atom": 43, "cohesive_energy_eV_per_atom": 3.26, "band_gap_eV": 1.06, "gap_is_direct": false, "least_direct_gap_eV": 1.28, "density_g_per_cm3": 5.68, "volume_Å3_per_atom": 22.9, "magnetic_order": "antiferromagnetic", "kind_of_order_is_decided_in_this_method": true, "net_moment_μB_per_formula_unit": 0.0, "dimensions_of_bonding": 3, "is_polar": false, "nearest_neighbours_Å": {"Zn–Se": 2.46, "Cr–Se": 2.56, "In–Se": 2.7}, "neighbours": {"Zn": "4 Se (2 at 2.46 and 2 at 2.51 Å) [ZnSe₄ tetrahedron, angles 103 to 113°]", "In": "6 Se (4 at 2.70 and 2 at 2.74 Å) [InSe₆ octahedron, angles 84 to 96°]", "Cr": "6 Se (2 at 2.56 and 4 at 2.59 Å) [CrSe₆ octahedron, angles 85 to 95°]", "Se1": "1 Zn at 2.51 Å, 2 Cr at 2.59 Å and 1 In at 2.74 Å", "Se2": "1 Zn at 2.46 Å, 1 Cr at 2.56 Å and 2 In at 2.70 Å"}, "shortest_distances_of_other_pairs_Å": {"Cr–Cr": 3.82, "In–In": 3.84, "In–Cr": 3.85}, "lowest_mixture_of_other_formulas": [{"formula": "ZnCr2Se4", "space_group": "Fd-3m", "share_of_atoms": 0.5, "formation_energy_eV_per_atom": -0.869, "structure_is_from": "the Materials Project"}, {"formula": "ZnIn2Se4", "space_group": "I-4", "share_of_atoms": 0.5, "formation_energy_eV_per_atom": -0.757, "structure_is_from": "the Materials Project"}], "energy_above_that_mixture_meV_per_atom": 43}, "structure": {"cell": {"a": 7.636, "b": 7.681, "c": 10.932}, "sites": [["Zn", "4e", 0, 0.25, 0.6231], ["In", "4a", 0, 0, 0], ["Cr", "4c", 0.25, 0.25, 0.25], ["Se", "8h", 0, 0.0223, 0.2505], ["Se", "8i", 0.2474, 0.25, 0.0161]], "relaxed_in": "r²SCAN", "before_relaxation": {"source": "a calculated one from the Alexandria database", "space_group": "Imma", "cell": {"a": 7.695, "b": 7.732, "c": 11.043}, "sites": [["Zn", "4e", 0, 0.25, 0.6225], ["In", "4a", 0, 0, 0], ["Cr", "4c", 0.25, 0.25, 0.25], ["Se", "8h", 0, 0.025, 0.2507], ["Se", "8i", 0.2478, 0.25, 0.0186]]}}, "notes_on_the_results": {"notes": ["Through its 4 Se, Zn shares corners with 6 In and 6 Cr. Through its 6 Se, In shares edges with 2 In and 4 Cr, and corners with 6 Zn. Through its 6 Se, Cr shares edges with 4 In and 2 Cr, and corners with 6 Zn.", "The formation energy is relative to hcp Zn, tetragonal In, antiferromagnetic bcc Cr and trigonal Se.", "Without a U, the gap in r²SCAN of a compound with moments on an open d shell can be several times too narrow."]}, "run_times": {"relaxation_and_ground_state": ["The learned potential PET-OMat, first guess at the structure, which DFT may not use (14 atoms): 10 s on 4 vCPUs (AMD EPYC).", "r²SCAN single point, 4 runs (14 atoms): from 12 s (72 k-points, light settings) to 21 s (3×3×3 k-mesh, spin-polarised) on 4 vCPUs (AMD EPYC), summing to 69 s.", "r²SCAN single point, 9 runs (spin-polarised): from 10 s (14 atoms, 72 k-points, light settings) to 25 s (28 atoms, 64 k-points) on 16 vCPUs (AMD EPYC), summing to 2.3 min.", "r²SCAN relaxation (14 atoms, 72 k-points, spin-polarised, 5 steps): 18 s on 16 vCPUs (AMD EPYC).", "r²SCAN single point with band energies, 3 runs (28 atoms, 64 k-points, spin-polarised): from 44 s (bands at 21 k-points) to 77 s (bands at 55 k-points) on 16 vCPUs (AMD EPYC), summing to 3.0 min.", "Together these used 95 vCPU-minutes."]}}